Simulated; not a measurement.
{"formula": "NH4NiWSe4", "space_group": "P1", "property": "relaxed structure and formation energy", "method": {"name": "r²SCAN+rVV10", "program": "dft", "known_error": "On molecular and organic crystals with hydrogen in our tests, none with a Hubbard U, it put 14 formation energies 0.1 eV per atom below their measured enthalpies, and made volumes 5% too small, on average. Its competing phases and elements may have used any of our builds. Put on one zero, their energies agreed within 0.13 meV per atom in nine of ten, but about one magnetic run in fifty ended in another state."}, "notes": ["A learned potential took the relaxation's first steps, and DFT finished it. No distortion of lower symmetry was looked for, except any that an order of spins or orbitals brings, so the crystal may be unstable against one.", "The values with spin–orbit coupling rest on a further run, with no atom moved and the spins started along c. All the others leave it out.", "The hull is built from a list of measured and predicted phases of these elements, in the same method. Most of those were relaxed by a learned potential and then loosely by DFT, which in a few left the potential's cell as it was.", "In our tests the cohesive energies of 22 transition metals missed by 0.4 eV per atom on average, and a compound carries its elements' errors in proportion.", "The formation energy leaves out zero-point energy, which matters with so much hydrogen, and in our tests those of compounds rich in N–H bonds lay 0.06 to 0.19 eV per atom below their measured enthalpies.", "A label such as H1 counts that element's sites, in the structure's order.", "Our list of phases has no other structure of this formula, so none was compared.", "Its gap is called direct or indirect in the zone of the magnetic cell, which is twice as large as the crystal's primitive cell and folds its bands.", "r²SCAN's large moments can open a gap in a chalcogenide or pnictide of Fe, Co or Ni that is really a metal, as FeSe is, though a real gap may also be over twice as wide.", "r²SCAN+rVV10 can choose the wrong magnetic order, or give one to a crystal that really has none."], "values": {"formation_energy_eV_per_atom": -0.369, "energy_above_hull_meV_per_atom": 43, "cohesive_energy_eV_per_atom": 3.85, "band_gap_eV": 0.3, "gap_is_direct": false, "least_direct_gap_eV": 0.43, "density_g_per_cm3": 5.08, "volume_Å3_per_atom": 17.11, "magnetic_order": "antiferromagnetic", "kind_of_order_is_decided_in_this_method": true, "net_moment_μB_per_formula_unit": 0.0, "formation_energy_with_spin_orbit_eV_per_atom": -0.364, "band_gap_with_spin_orbit_eV": 0.29, "dimensions_of_bonding": 1, "is_polar": true, "nearest_neighbours_Å": {"N–H": 1.03, "Ni–Se": 2.33, "W–Se": 2.33}, "neighbours": {"N": "4 H (3 at 1.03 and 1 at 1.04 Å)", "H1": "1 N at 1.04 Å, facing 1 Se at 2.48 Å (N–H···Se 170°)", "H2": "1 N at 1.03 Å, facing 1 Se at 2.78 Å (N–H···Se 169°)", "H3 and H4": "1 N at 1.03 Å, facing 1 Se at 2.62 to 2.70 Å (N–H···Se 166 to 170°)", "Ni": "4 Se (1 at 2.33 and 3 at 2.36 Å) and 2 W at 2.72 and 2.80 Å [NiSe₄ tetrahedron]", "W": "4 Se at 2.33 to 2.36 Å and 2 Ni at 2.72 and 2.80 Å [WSe₄ tetrahedron]", "Se1, Se2, Se3 and Se4": "1 W at 2.33 to 2.36 Å and 1 Ni at 2.33 to 2.36 Å (W–Se–Ni 70 to 73°)"}, "lowest_mixture_of_other_formulas": [{"formula": "(NH4)2WSe4", "space_group": "Pnma", "share_of_atoms": 0.682, "formation_energy_eV_per_atom": -0.385, "structure_is_by_analogy": true}, {"formula": "NiSe", "space_group": "P6_3/mmc", "share_of_atoms": 0.182, "formation_energy_eV_per_atom": -0.36, "structure_is_from": "the Materials Project"}, {"formula": "WSe2", "space_group": "P6_3/mmc", "share_of_atoms": 0.136, "formation_energy_eV_per_atom": -0.614, "structure_is_from": "the Materials Project"}], "energy_above_that_mixture_meV_per_atom": 43}, "structure": {"cell": {"a": 5.518, "b": 6.383, "c": 6.535, "alpha": 76.96, "beta": 64.91, "gamma": 64.73}, "sites": [["N", "1a", 0, 0, 0], ["H", "1a", 0.0581, 0.0356, 0.8269], ["H", "1a", 0.1812, 0.9057, 0.0377], ["H", "1a", 0.8709, 0.905, 0.056], ["H", "1a", 0.8898, 0.1544, 0.0794], ["Ni", "1a", 0.2605, 0.4959, 0.501], ["W", "1a", 0.7543, 0.4958, 0.4992], ["Se", "1a", 0.1989, 0.1809, 0.4255], ["Se", "1a", 0.3974, 0.4012, 0.8124], ["Se", "1a", 0.62, 0.5898, 0.1824], ["Se", "1a", 0.8112, 0.8086, 0.5754]], "relaxed_in": "r²SCAN+rVV10", "before_relaxation": {"source": "a calculated one from the Alexandria database", "space_group": "P1", "cell": {"a": 5.573, "b": 6.518, "c": 6.653, "alpha": 77.55, "beta": 65.4, "gamma": 65.38}, "sites": [["N", "1a", 0, 0, 0], ["H", "1a", 0.057, 0.0325, 0.8292], ["H", "1a", 0.1796, 0.9105, 0.0377], ["H", "1a", 0.8725, 0.9053, 0.0566], ["H", "1a", 0.8909, 0.1535, 0.0764], ["Ni", "1a", 0.2625, 0.4853, 0.4972], ["W", "1a", 0.7627, 0.484, 0.496], ["Se", "1a", 0.2003, 0.1727, 0.4282], ["Se", "1a", 0.4022, 0.3974, 0.8031], ["Se", "1a", 0.6245, 0.572, 0.1842], ["Se", "1a", 0.8245, 0.7913, 0.5732]]}}, "notes_on_the_results": {"notes": ["Through its 4 Se, Ni shares edges with 2 W. Through its 4 Se, W shares edges with 2 Ni. That count leaves out N.", "The strongest bonds, judged by their lengths, form chains and separate NH₄ groups, and the shortest contact between those is H–Se at 2.48 Å. Between atoms other than H it is N–Se at 3.50 Å.", "The formation energy is relative to N₂ molecules, H₂ molecules, ferromagnetic fcc Ni, bcc W and trigonal Se."]}, "run_times": {"relaxation_and_ground_state": ["The learned potential PET-OMat, first guess at the structure, which DFT may not use (11 atoms): 8 s on 4 vCPUs (Intel Xeon).", "r²SCAN+rVV10 single point, 12 runs (spin-polarised): from 9 s (11 atoms, 80 k-points, light settings) to 68 s (11 atoms, 288 k-points) on 16 vCPUs (Intel Xeon), summing to 6.2 min.", "r²SCAN+rVV10 single point (11 atoms, 80 k-points, light settings): 18 s on 4 vCPUs (Intel Xeon).", "r²SCAN+rVV10 relaxation, 5 runs (spin-polarised): from 49 s (11 atoms, 252 k-points, 2 steps) to 1.8 min (11 atoms, 120 k-points, 9 steps) on 16 vCPUs, summing to 6.3 min.", "r²SCAN+rVV10 single point with band energies, 4 runs (22 atoms, spin-polarised): from 35 s (40 k-points, bands at 14 k-points) to 3.4 min (126 k-points, bands at 203 k-points) on 16 vCPUs (Intel Xeon), summing to 6.7 min.", "r²SCAN+rVV10+SOC single point with band energies (22 atoms, 40 k-points, bands at 14 k-points): 97 s on 16 vCPUs (Intel Xeon).", "Together these used 5.6 vCPU-hours."]}}